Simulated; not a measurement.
{"formula": "Cr2MoO8", "space_group": "Cm", "property": "relaxed structure and formation energy", "method": {"name": "r²SCAN+U+rVV10 (U = 1 eV on Cr and 2.7 eV on Mo)", "program": "our DFT code", "known_error": "On oxides and halides with a U in our tests, it missed measured formation enthalpies by 0.03 eV per atom and volumes by 2% on average. Its competing phases and elements may have used any of our builds. Put on one zero, their energies agreed within 0.13 meV per atom in nine of ten, but about one magnetic run in fifty ended in another state."}, "notes": ["A learned potential took the relaxation's first steps, and DFT finished it. No distortion of lower symmetry was looked for, except any that an order of spins or orbitals brings, so the crystal may be unstable against one.", "The hull is built from a list of measured and predicted phases of these elements, in the same method. Most of those were relaxed by a learned potential and then loosely by DFT, which in a few left the potential's cell as it was.", "The energies of the metals with a U, and of O₂, F₂ and Cl₂, each have a shift that is fitted to measured formation enthalpies.", "A label such as Cr1 counts that element's sites, in the structure's order.", "The formation energy is relative to Cr's fitted energy, Mo's fitted energy and O₂'s fitted energy.", "Our list of phases has no other structure of this formula, so none was compared.", "Its gap is called direct or indirect in the zone of the magnetic cell, which is twice as large as the crystal's primitive cell and folds its bands.", "In our tests on oxides, the gap in r²SCAN with a U missed measured ones by 0.5 eV on average, and was about as often too wide as too narrow.", "r²SCAN+U+rVV10 can choose the wrong magnetic order, or give one to a crystal that really has none."], "caution": "Some of these results are doubtful; see the notes after them.", "values": {"formation_energy_eV_per_atom": -1.726, "energy_above_hull_meV_per_atom": 97, "band_gap_eV": 1.36, "gap_is_direct": false, "least_direct_gap_eV": 1.39, "density_g_per_cm3": 3.76, "volume_Å3_per_atom": 13.17, "magnetic_order": "antiferromagnetic", "kind_of_order_is_decided_in_this_method": true, "net_moment_μB_per_formula_unit": 0.0, "dimensions_of_bonding": 2, "is_polar": true, "nearest_neighbours_Å": {"Cr–O": 1.55, "Mo–O": 1.69}, "neighbours": {"Cr1 and Cr2": "5 O (1 at 1.55 and 4 at 1.75 to 1.90 Å) [CrO₅ square pyramid]", "Mo": "5 O at 1.69 to 1.90 Å [MoO₅ square pyramid]", "O1 and O5": "1 Cr at 1.55 Å", "O2 and O4": "1 Cr at 1.75 Å and 1 Mo at 1.89 to 1.90 Å (Cr–O–Mo 150 to 170°)", "O3": "1 Mo at 1.69 Å", "O6 and O8": "3 Cr at 1.89 to 1.90 Å", "O7": "2 Mo at 1.88 Å (151° apart)"}, "shortest_distances_of_other_pairs_Å": {"Cr–Cr": 2.96, "Cr–Mo": 3.53, "Mo–Mo": 3.64}, "lowest_mixture_of_other_formulas": [{"formula": "CrO2", "space_group": "P4_2/mnm", "share_of_atoms": 0.545, "formation_energy_eV_per_atom": -2.087, "structure_is_from": "the Materials Project"}, {"formula": "MoO3", "space_group": "P2_1/c", "share_of_atoms": 0.364, "formation_energy_eV_per_atom": -1.882, "structure_is_from": "the Materials Project"}, {"formula": "O2", "share_of_atoms": 0.091}], "energy_above_that_mixture_meV_per_atom": 97}, "structure": {"cell": {"a": 18.214, "b": 3.637, "c": 4.377, "beta": 91.38}, "sites": [["Cr", "2a", 0, 0, 0], ["Cr", "2a", 0.3846, 0, 0.753], ["Mo", "2a", 0.1914, 0, 0.7926], ["O", "2a", 0.0028, 0, 0.3536], ["O", "2a", 0.0897, 0, 0.8667], ["O", "2a", 0.1907, 0, 0.407], ["O", "2a", 0.294, 0, 0.8784], ["O", "2a", 0.3827, 0, 0.3996], ["O", "2a", 0.4835, 0, 0.8944], ["O", "2a", 0.6919, 0, 0.9004], ["O", "2a", 0.901, 0, 0.8605]], "relaxed_in": "r²SCAN+U+rVV10 (U = 1 eV on Cr and 2.7 eV on Mo)", "before_relaxation": {"source": "a calculated one from the Alexandria database", "space_group": "Cm", "cell": {"a": 18.339, "b": 3.714, "c": 4.858, "beta": 92.93}, "sites": [["Cr", "2a", 0, 0, 0], ["Cr", "2a", 0.3845, 0, 0.7618], ["Mo", "2a", 0.1906, 0, 0.7952], ["O", "2a", 0.0051, 0, 0.3263], ["O", "2a", 0.0884, 0, 0.8636], ["O", "2a", 0.1885, 0, 0.4431], ["O", "2a", 0.2942, 0, 0.8849], ["O", "2a", 0.3809, 0, 0.4357], ["O", "2a", 0.483, 0, 0.9072], ["O", "2a", 0.6915, 0, 0.8949], ["O", "2a", 0.9011, 0, 0.8579]]}}, "repeats": [{"of": "relaxation and ground state", "report": ["VASP relaxed Cr₂MoO₈ again in r²SCAN+U+rVV10, from our DFT code's structure and magnetic order, with VASP's own PAW files. Our DFT code's values are in brackets.", "It has space group Cm, with a = 18.282 Å (18.214 Å), b = 3.648 Å (3.637 Å), c = 4.323 Å (4.377 Å), β = 91.23° (91.38°), and no atom shifted by more than 0.024 Å within the cell.", "Formation energy: −1.751 eV per atom (−1.726).", "Volume: 13.10 Å³ per atom (13.17).", "Gap: 1.39 eV (1.36).", "Largest site moment: 0.79 μB (0.79).", "VASP's U acts within its atomic spheres, on other orbitals than our DFT code's, so the codes differ more than they would without a U. VASP's fitted energies for Cr, Mo and O were matched to our DFT code's results, so the formation energies agree partly by construction.", "The repeat ended in the magnetic order that it was started in.", "VASP can't search for the lowest filling of the d orbitals, so it was started from the one that our DFT code found, and kept that. Started from free atoms instead, it finds the same filling."], "run_times": {"this_calculation": ["The learned potential PET-OMat, finite-difference Hessian to precondition DFT's relaxation (22 atoms): 12 s on 4 vCPUs (AMD EPYC)."]}}], "notes_on_the_results": {"notes": ["Through its 5 O, each Cr shares edges with 2 Cr, and corners with 2 Cr (Cr–O–Cr 146 to 147°) and 1 Mo. Through its 5 O, Mo shares corners with 2 Cr and 2 Mo (Mo–O–Mo 151°).", "The strongest bonds, judged by their lengths, form layers, and the shortest contact between those is Mo–O at 2.69 Å.", "The MoO₃ in the mixture lies 24 meV per atom below a measured form, which is in space group Pnma (COD 9014987).", "Occupations of the d shells' natural orbitals, out of 1 for each spin, with U = 1 eV on Cr and 2.7 eV on Mo: Cr1, majority 0.94, 0.46, 0.45 × 2, 0.37 and minority 0.39, 0.36, 0.34, 0.32, 0.19; Cr2, majority 0.94, 0.46, 0.45, 0.44, 0.37 and minority 0.39, 0.35, 0.34, 0.32, 0.19; Mo, 0.41, 0.39, 0.38 × 3 in both spins.", "The electrons with a U may settle in several states, and this is the lowest that a search found in this cell."]}, "run_times": {"relaxation_and_ground_state": ["The learned potential PET-OMat, first guess at the structure, which DFT may not use (11 atoms): 14 s on 4 vCPUs (AMD EPYC).", "Our DFT code, r²SCAN+U+rVV10 single point, 8 runs: from 8 s (11 atoms, 60 k-points, light settings) to 21 s (22 atoms, 25 k-points, spin-polarised, light settings) on 4 vCPUs (AMD EPYC), summing to 1.9 min.", "Our DFT code, r²SCAN+U+rVV10 single point, 18 runs (spin-polarised, light settings): from 9 s (11 atoms, 200 k-points) to 28 s (22 atoms, 98 k-points) on 16 vCPUs (AMD EPYC), summing to 4.3 min.", "Our DFT code, r²SCAN+U+rVV10 search for the lowest filling of the orbitals, 2 runs (spin-polarised, light settings): 36 s (11 atoms, 25 k-points) and 36 s (22 atoms, 12 k-points) on 4 vCPUs (AMD EPYC).", "Our DFT code, r²SCAN+U+rVV10 relaxation, 7 runs (spin-polarised): from 9 s (11 atoms, 60 k-points, 2 steps) to 35 s (22 atoms, 120 k-points, 2 steps) on 16 vCPUs (AMD EPYC), summing to 2.2 min.", "Our DFT code, r²SCAN+U+rVV10 single point with band energies, 2 runs (22 atoms, 120 k-points, spin-polarised): 31 s (bands at 29 k-points) and 43 s (bands at 73 k-points) on 16 vCPUs (AMD EPYC).", "Together these used 2.3 vCPU-hours."]}}